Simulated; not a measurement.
{"formula": "K2N2SO5", "space_group": "Pnma", "property": "effective masses", "method": {"name": "r²SCAN without spin–orbit coupling or phonons, as the bare bands' conductivity masses, averaged over each edge's carriers at 300 K", "program": "The DFT code and BoltzTraP2 26.3.1"}, "notes": ["A carrier's mass is the harmonic mean over directions.", "The distance to the next band is the least at one k-point, among the states within 0.1 eV of the edge.", "Coordinates of k are in the reciprocal axes of the conventional cell.", "The remaining notes are on the crystal's structure and ground state.", "The gap in r²SCAN is typically 20 to 30% too narrow, by our tests."], "caution": "Some of these results are doubtful; see the notes after them.", "structure": {"cell": {"a": 9.887, "b": 8.058, "c": 7.058}, "sites": [["K", "8d", 0.1901, 0.0124, 0.0562], ["N", "4c", 0.032, 0.25, 0.4046], ["N", "4c", 0.4324, 0.25, 0.2142], ["S", "4c", 0.4936, 0.25, 0.8524], ["O", "4c", 0.1599, 0.25, 0.3631], ["O", "4c", 0.3465, 0.25, 0.8411], ["O", "4c", 0.47, 0.25, 0.3877], ["O", "8d", 0.0562, 0.0987, 0.7154]], "relaxed_in": "r²SCAN", "starting_structure": "a measured one from the Crystallography Open Database"}, "values": {"electron_mass_mₑ": 8.3, "electron_masses_by_direction_mₑ": {"along a": 5.7, "along c": 6.2, "along b": 38}, "electron_density_of_states_mass_mₑ": 12, "effective_density_of_conduction_states_at_300_K_per_cm3": 1.1e+21, "conduction_bottom_at": "near k = (0, 0.32, 0)", "distance_to_the_next_conduction_band_eV": 0.0, "hole_mass_mₑ": 9.5, "hole_masses_by_direction_mₑ": {"along b": 6.0, "along c": 9.2, "along a": 26}, "hole_density_of_states_mass_mₑ": 11, "effective_density_of_valence_states_at_300_K_per_cm3": 8.6e+20, "valence_top_at": "near k = (0.33, 0, 0)", "distance_to_the_next_valence_band_eV": 0.0}, "ground_state": {"method": "r²SCAN", "program": "dft", "energy_above_hull_meV_per_atom": 306, "magnetic_order": "none"}, "notes_on_the_results": {"notes": ["The conduction band comes within 0.02 eV of its bottom at Γ too.", "The valence band comes within 0.02 eV of its top at Γ too."], "on_the_method": {"known_error": "We have no test on bands as narrow as its electrons' and holes', whose masses depend strongly on the functional, and whose real carriers often hop as small polarons."}}, "run_times": {"this_property": ["r²SCAN single point with band energies, 5 runs (40 atoms, 24 k-points): from 9 s (bands at 26 k-points) to 93 s (bands at 320 k-points) on 16 vCPUs, summing to 4.7 min.", "r²SCAN single point with band energies (40 atoms, 24 k-points, bands at 1 k-point): 35 s on 4 vCPUs (Intel Xeon).", "BoltzTraP2, band interpolation and Boltzmann transport (40 atoms, 12 bands, 311 irreducible k-points): 4 s on 4 vCPUs (AMD EPYC).", "Together these used 78 vCPU-minutes."]}}